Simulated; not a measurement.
{"material": "CoGa₃ on CdS(0001)", "family": "metallic compounds on III–V and II–VI semiconductors", "design": {"semiconductor": "CdS", "face": "(0001)", "contact": "CoGa3"}, "name": "CoGa₃ on CdS(0001)", "semiconductor": "CdS", "semiconductor_face": "(0001)", "contact": "CoGa3", "contact_structure": "relaxed from COD 1536084", "contact_space_group": "P4_2/mnm", "spin": "none, so any magnetic order is left out", "terminating_element": null, "segregated_element": null, "method": "Periodic cells of alternating semiconductor and contact, each with two interfaces and its own orientation of the contact, which takes the strain. The learned potential PET-MAD chose each cell's endings and arrangement. Our DFT code then relaxed all but the semiconductor's middle in r²SCAN (PAW, 480 eV). A barrier joins r²SCAN's Fermi level to the bulk's HSE06 band edges through the electrostatic potential in that middle, with spin–orbit coupling in the valence edge. It is the named face's, and the interface energy is the mean of that face's and the opposite one's. The interface energy is against the bulk semiconductor and the strained contact, whose strain energy is the learned potential's, at the chemical potentials given, which are in the middle of any range that is left free, and against the pure element for any added atoms. That with no reservoir has each cell at the potentials that favour it least, of those that the two crystals allow. A relaxation has settled once its forces are under 0.12 eV/Å and the next step promises under 0.03 eV, or once they are under 0.35 eV/Å and two steps have gained under 0.03 eV.", "check_against_measurements": {"summary": "This method failed its comparison with measurements on such contacts. Against 47 published barriers of cleanly laid contacts on III–V crystals, nearly all pure metals and two on an antimony-covered face, it was 0.30 eV off (root mean square), and 0.19 eV too low on average. The difference between two contacts on one crystal was 0.22 eV off, which is worse than the 0.17 eV of predicting none, though the difference between two semiconductors under one metal did beat that. These compounds, the ordered alloys and interface energies are unchecked. So these values are this method's, and aren't known to be a real contact's.", "properties": {}}, "notes": ["with one cell, the barrier is that of the arrangement found, and another search could give a different one", "on this polar face the barrier is rough, as the potential's slope in the semiconductor's middle is followed in a straight line to the face", "every interface is clean and at 0 K; the search lets the outer 3 to 4 Å of each crystal mix, which for a reactive metal can take up most or all of the contact, as that may be only 11 Å thick", "the search is short and can miss the lowest arrangement, and the barriers have no image lowering or band bending", "the k-mesh is shifted to leave out the zone's centre, so states at a band's very edge aren't sampled; a negative barrier means that the Fermi level lies in the band, and its size is rough", "VASP supplied the band edges' small steps from the k-mesh to the true extrema, and the spin–orbit shift", "the search could add or remove outer atoms, so the element that meets the contact needn't be the one that usually ends this face", "the comparison with measurements above has no II–VI crystal; in a separate one, electron barriers on ZnS, ZnTe and CdTe were nearly 0.4 eV too low"], "caution": "Some of these results are doubtful; see the notes after them.", "electron_barrier_eV": 0.11, "hole_barrier_eV": 2.05, "hse06_band_gap_eV": 2.16, "interface_energy_J_per_m2": 0.27, "interface_energy_with_no_reservoir_J_per_m2": 0.76, "values_are": "means over the cells", "cells_without_a_result": 0, "barrier_standard_error_eV": 0.14, "barrier_standard_error_is": "from the 0.14 eV by which such a contact's cells usually scatter", "chemical_potentials_against_the_elements_eV": {"Cd": -0.81, "S": -0.81, "Co": -0.39, "Ga": -0.13}, "cells": [{"contact_face": "(111)", "contact_strains_percent": [-4.6, -6.8], "area_angstrom2": 60.2, "formula": "Cd28Co12Ga39S32", "electron_barrier_eV": 0.11, "hole_barrier_eV": 2.05, "interface_energy_J_per_m2": 0.27, "rough_electron_barrier_at_the_opposite_face_eV": -0.09, "k_mesh": [4, 4, 1], "largest_force_eV_per_angstrom": 0.114, "relaxation_settled": true, "thickest_mixed_layer_angstrom": 0.0, "contact_atoms": 51, "contact_atoms_over_3.6_angstrom_from_the_semiconductors": 35, "structure_from_the_learned_potential": {"lattice_angstrom": [[8.341, 0.0, 0.0], [-4.17, 7.223, 0.0], [-1.31, 0.497, 38.325]], "species": ["Ga", "Ga", "Co", "Co", "Co", "Ga", "Ga", "Ga", "Ga", "Ga", "Ga", "Co", "Ga", "Ga", "Ga", "S", "S", "S", "S", "Cd", "Cd", "Cd", "Cd", "S", "S", "S", "S", "Cd", "Cd", "Cd", "Cd", "S", "S", "S", "S", "Cd", "Cd", "Cd", "Cd", "S", "S", "S", "S", "Cd", "Cd", "Cd", "Cd", "S", "S", "S", "S", "Cd", "Cd", "Cd", "Cd", "S", "S", "S", "S", "Cd", "Cd", "Cd", "Cd", "S", "S", "S", "S", "Cd", "Cd", "Cd", "Cd", "S", "S", "S", "S", "Ga", "Ga", "Ga", "Ga", "Ga", "Co", "Ga", "Ga", "Ga", "Ga", "Co", "Co", "Ga", "Co", "Ga", "Ga", "Ga", "Ga", "Ga", "Ga", "Ga", "Ga", "Co", "Ga", "Ga", "Co", "Ga", "Co", "Ga", "Co", "Ga", "Ga", "Ga", "Ga", "Ga", "Ga"], "cartesian_positions_angstrom": [[-1.332, 7.007, -17.246], [1.308, 7.01, -17.24], [4.161, 1.66, -16.83], [2.854, 5.726, -16.222], [-2.872, 5.72, -16.237], [4.159, 3.818, -16.133], [6.185, 1.847, -15.664], [2.139, 1.848, -15.66], [-0.006, 0.249, -15.452], [-1.33, 4.375, -15.306], [1.324, 4.37, -15.279], [-0.007, 2.542, -15.122], [4.164, 1.044, -14.325], [1.831, 6.634, -14.243], [-1.844, 6.631, -14.256], [-0.007, 2.402, -12.716], [4.165, 2.358, -12.324], [2.1, 6.022, -12.014], [-2.107, 6.02, -12.026], [6.334, 3.484, -11.527], [1.994, 3.483, -11.525], [-0.001, 0.19, -11.397], [4.165, 0.035, -11.173], [6.262, 3.599, -8.97], [2.072, 3.598, -8.968], [-0.002, 0.042, -8.872], [4.168, 0.013, -8.697], [-2.124, 5.989, -8.042], [2.117, 5.989, -8.042], [4.167, 2.47, -8.03], [-0.004, 2.445, -8.018], [2.085, 6.019, -5.5], [4.17, 2.408, -5.5], [-2.085, 6.019, -5.5], [0.0, 2.408, -5.5], [0.0, 0.0, -4.666], [-2.085, 3.612, -4.666], [4.17, 0.0, -4.666], [2.085, 3.612, -4.666], [0.0, 0.0, -2.112], [-2.085, 3.612, -2.112], [4.17, 0.0, -2.112], [2.085, 3.612, -2.112], [2.085, 6.019, -1.277], [4.17, 2.408, -1.277], [-2.085, 6.019, -1.277], [0.0, 2.408, -1.277], [2.085, 6.019, 1.277], [4.17, 2.408, 1.277], [-2.085, 6.019, 1.277], [0.0, 2.408, 1.277], [0.0, 0.0, 2.112], [-2.085, 3.612, 2.112], [4.17, 0.0, 2.112], [2.085, 3.612, 2.112], [0.0, 0.0, 4.666], [-2.085, 3.612, 4.666], [4.17, 0.0, 4.666], [2.085, 3.612, 4.666], [2.085, 6.019, 5.5], [4.17, 2.408, 5.5], [-2.085, 6.019, 5.5], [0.0, 2.408, 5.5], [-2.152, 5.998, 8.034], [4.192, 2.51, 8.053], [2.012, 6.014, 8.086], [0.088, 2.343, 8.109], [4.096, 0.071, 8.6], [-1.988, 3.59, 8.798], [4.102, 7.159, 8.94], [2.094, 3.627, 9.017], [3.347, 0.408, 11.117], [-1.781, 3.784, 11.409], [2.427, 3.845, 11.529], [4.218, 7.036, 11.505], [-2.184, 5.959, 11.956], [2.542, 1.963, 12.793], [2.701, 5.823, 12.759], [4.989, 0.192, 12.842], [5.6, 2.689, 13.391], [-1.398, 4.563, 13.764], [-0.177, 2.561, 13.962], [0.751, 5.118, 14.372], [-1.401, 6.769, 14.564], [4.814, 5.086, 14.426], [4.129, 1.516, 14.677], [1.574, 1.526, 14.876], [2.842, 3.382, 15.165], [2.804, 5.59, 15.347], [-0.054, 0.211, 15.643], [5.656, 0.221, 15.744], [-1.31, 4.484, 16.299], [0.669, 2.623, 16.708], [5.128, 2.672, 16.504], [2.907, 0.984, 16.786], [4.138, 5.042, 17.342], [1.492, 5.08, 17.352], [2.843, 6.944, 17.693], [7.006, 1.894, 18.489], [4.932, 0.263, 18.427], [-0.061, 3.864, 18.495], [0.761, 0.243, 18.393], [5.737, 3.856, 18.445], [-1.335, 5.807, 18.527], [2.84, 0.786, 19.151], [1.511, 2.665, 19.613], [4.173, 2.662, 19.58], [2.848, 6.792, 20.143], [4.985, 5.023, 20.298], [0.691, 5.04, 20.324], [-1.325, 3.219, 20.695]]}, "structure_relaxed_in_r2scan": {"lattice_angstrom": [[8.341, 0.0, 0.0], [-4.17, 7.223, 0.0], [-1.257, 0.584, 38.455]], "species": ["Ga", "Ga", "Co", "Co", "Co", "Ga", "Ga", "Ga", "Ga", "Ga", "Ga", "Co", "Ga", "Ga", "Ga", "S", "S", "S", "S", "Cd", "Cd", "Cd", "Cd", "S", "S", "S", "S", "Cd", "Cd", "Cd", "Cd", "S", "S", "S", "S", "Cd", "Cd", "Cd", "Cd", "S", "S", "S", "S", "Cd", "Cd", "Cd", "Cd", "S", "S", "S", "S", "Cd", "Cd", "Cd", "Cd", "S", "S", "S", "S", "Cd", "Cd", "Cd", "Cd", "S", "S", "S", "S", "Cd", "Cd", "Cd", "Cd", "S", "S", "S", "S", "Ga", "Ga", "Ga", "Ga", "Ga", "Co", "Ga", "Ga", "Ga", "Ga", "Co", "Co", "Ga", "Co", "Ga", "Ga", "Ga", "Ga", "Ga", "Ga", "Ga", "Ga", "Co", "Ga", "Ga", "Co", "Ga", "Co", "Ga", "Co", "Ga", "Ga", "Ga", "Ga", "Ga", "Ga"], "cartesian_positions_angstrom": [[-1.329, 6.994, -17.28], [1.337, 7.015, -17.288], [4.168, 1.651, -16.838], [2.851, 5.729, -16.232], [-2.86, 5.73, -16.239], [4.156, 3.833, -16.224], [6.211, 1.831, -15.712], [2.126, 1.807, -15.677], [-0.01, 0.254, -15.444], [-1.338, 4.35, -15.363], [1.318, 4.359, -15.369], [-0.001, 2.557, -15.197], [4.172, 1.017, -14.365], [1.846, 6.616, -14.26], [-1.866, 6.622, -14.258], [-0.004, 2.42, -12.671], [4.166, 2.345, -12.342], [2.106, 6.033, -12.004], [-2.108, 6.031, -12.003], [6.323, 3.492, -11.549], [2.012, 3.495, -11.546], [-0.0, 0.205, -11.399], [4.17, 0.038, -11.195], [6.257, 3.596, -8.965], [2.075, 3.597, -8.962], [-0.004, 0.046, -8.86], [4.166, 0.01, -8.705], [-2.126, 5.986, -8.057], [2.115, 5.987, -8.057], [4.165, 2.465, -8.041], [-0.006, 2.453, -8.028], [2.085, 6.019, -5.5], [4.17, 2.408, -5.5], [-2.085, 6.019, -5.5], [0.0, 2.408, -5.5], [0.0, 0.0, -4.666], [-2.085, 3.612, -4.666], [4.17, 0.0, -4.666], [2.085, 3.612, -4.666], [0.0, 0.0, -2.112], [-2.085, 3.612, -2.112], [4.17, 0.0, -2.112], [2.085, 3.612, -2.112], [2.085, 6.019, -1.277], [4.17, 2.408, -1.277], [-2.085, 6.019, -1.277], [0.0, 2.408, -1.277], [2.085, 6.019, 1.277], [4.17, 2.408, 1.277], [-2.085, 6.019, 1.277], [0.0, 2.408, 1.277], [0.0, 0.0, 2.112], [-2.085, 3.612, 2.112], [4.17, 0.0, 2.112], [2.085, 3.612, 2.112], [0.0, 0.0, 4.666], [-2.085, 3.612, 4.666], [4.17, 0.0, 4.666], [2.085, 3.612, 4.666], [2.085, 6.019, 5.5], [4.17, 2.408, 5.5], [-2.085, 6.019, 5.5], [0.0, 2.408, 5.5], [-2.172, 5.927, 8.001], [4.017, 2.387, 8.004], [2.005, 5.99, 8.093], [0.036, 2.259, 8.06], [4.063, -0.024, 8.724], [-2.135, 3.465, 8.602], [4.122, 7.088, 9.019], [1.995, 3.601, 9.024], [3.344, 0.19, 11.221], [-1.926, 3.443, 11.092], [2.182, 3.767, 11.566], [4.376, 6.705, 11.541], [-2.002, 5.495, 12.083], [2.532, 1.899, 12.845], [2.654, 5.788, 12.748], [5.031, 0.237, 12.874], [5.721, 2.726, 13.238], [-1.471, 4.512, 14.254], [-0.071, 2.674, 13.97], [0.703, 5.172, 14.54], [-1.39, 6.806, 14.647], [4.756, 5.184, 14.43], [4.195, 1.581, 14.649], [1.601, 1.547, 14.968], [2.872, 3.409, 15.24], [2.792, 5.633, 15.412], [-0.062, 0.261, 15.682], [5.632, 0.283, 15.838], [-1.19, 4.788, 16.62], [0.74, 2.68, 16.803], [5.407, 2.985, 16.192], [3.017, 1.06, 16.849], [4.092, 5.045, 17.407], [1.466, 5.166, 17.398], [2.878, 7.002, 17.756], [6.96, 2.011, 18.313], [4.946, 0.292, 18.474], [0.002, 3.894, 18.647], [0.827, 0.254, 18.431], [5.739, 3.985, 18.521], [-1.281, 5.806, 19.025], [2.888, 0.855, 19.244], [1.571, 2.703, 19.728], [4.232, 2.708, 19.634], [2.895, 7.235, 20.316], [4.837, 5.114, 20.343], [0.957, 5.137, 20.352], [-1.257, 3.041, 20.725]]}}], "notes_on_the_results": {"notes": ["in cell 1 the two interfaces together are rich in the semiconductor's anions, as the search could choose among a face's endings and add atoms; a real contact with fewer to draw on could have another barrier", "at electron barriers under 0.18 eV the Fermi level is inside r²SCAN's own conduction band, whose electrons may hold the barrier up", "the search could add or remove atoms at the chemical potentials given, as if from a reservoir, and the interface energy includes what that gained; had the two crystals been their only source, with pure elements left over, the same cells would give 0.76 J/m², or less if those elements reacted in turn", "the calculated gap is 0.2 to 0.4 eV narrower than the measured one"]}, "run_times": ["structure search with the learned potential PET-MAD (111 atoms): 810 s on 16 vCPUs (AMD EPYC).", "r²SCAN relaxation in our DFT code (111 atoms): 224 s on 16 vCPUs (AMD EPYC).", "r²SCAN single point in our DFT code (111 atoms): 596 s on 16 vCPUs (AMD EPYC)."]}